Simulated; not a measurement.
{"formula": "Y2ScC2", "space_group": "C2/m", "property": "magnetic ground state among collinear orders", "method": {"name": "r²SCAN", "program": "dft", "known_error": "On insulators without a U in our tests, it told rightly whether a magnet has a net moment or is an antiferromagnet in 124 of 135, missed measured ordered moments by 0.4 μB on average, and gave an order to 9 of 22 that really have none. Its competing phases and elements may have used any of our builds. Put on one zero, their energies agreed within 0.13 meV per atom in nine of ten, but about one magnetic run in fifty ended in another state."}, "notes": ["The moments are spins alone, and a site's is that within a sphere whose radius is about 0.4 of its atom's shortest bond.", "A label such as Y1 counts that element's sites, in the structure's order.", "In an intermetallic compound, boride, carbide or silicide of a transition metal, the gap in r²SCAN can be too wide as well as too narrow."], "caution": "Some of these results are doubtful; see the notes after them.", "structure": {"cell": {"a": 11.383, "b": 5.067, "c": 7.141, "beta": 112.91}, "sites": [["Y", "4i", 0.0155, 0, 0.239], ["Y", "4i", 0.3331, 0, 0.9228], ["Sc", "4i", 0.3546, 0, 0.395], ["C", "4i", 0.1752, 0, 0.1021], ["C", "4i", 0.4935, 0, 0.7276]], "relaxed_in": "r²SCAN", "starting_structure": "a calculated one from the Alexandria database"}, "values": {"magnetic_order": "antiferromagnetic", "kind_of_order_is_decided_in_this_method": true, "net_moment_μB_per_formula_unit": 0.0, "site_moments_μB": {"Y1": [0.01, -0.01], "Y2": [0.02, -0.02], "Sc": [0.08, -0.08], "C1": [0.01, -0.01], "C2": [0.02, -0.02]}, "list_of_orders": [{"order": "the ground state's order (spins opposed in all of the Sc–Sc pairs at 3.06 Å, all at 4.12 Å and none at 5.79 Å)", "energy_meV_per_magnetic_atom": -9.9}, {"order": "spins opposed in all of the Sc–Sc pairs at 3.06 Å, all at 4.12 Å and all at 5.79 Å", "energy_meV_per_magnetic_atom": -8.2}, {"order": "spins opposed in none of the Sc–Sc pairs at 3.06 Å, none of the Y1–Y1 pairs at 3.29 Å, all of the Sc–Y1 pairs at 3.59 Å, all of the Sc–Sc pairs at 4.12 Å and all at 5.79 Å", "energy_meV_per_magnetic_atom": -7.8}, {"order": "parallel spins", "energy_meV_per_magnetic_atom": 0}]}, "ground_state": {"method": "r²SCAN", "program": "dft", "energy_above_hull_meV_per_atom": 73}, "notes_on_the_results": {"notes": ["By their coarse meshes of k-points, the list's energies can be several meV off.", "Spins are opposed in all of the Sc–Sc pairs at 3.06 Å and in all at 4.14 Å. Each spin is spread over several atoms or lies between them. The spin density's absolute value adds up to 0.78 μB per formula unit, and the moments within atomic spheres, without their signs, to 0.14. The state that counts as parallel spins has a net moment of 0.98 μB per formula unit.", "This is the lowest state found from 19 collinear starts. The list's distances and energies, per Sc, are from rougher runs with fewer k-points, on the structure relaxed from parallel spins. With the two compared states relaxed and with the full k-points, this state lies 11.5 meV per Sc below parallel spins. Most of the moment lies outside the spheres of the atoms that count as magnetic, so these energies aren't couplings between those atoms' spins. The list leaves out the starts that lost their opposed spins, or that were compared only on other k-points, and some higher states. In the list, the state at 0 is a metal."]}}